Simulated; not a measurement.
{"material": "ZrO2 with In on 12.5% of the cation sites and compensating vacancies on 3.12% of the O sites, stress-free", "series": ["ZrO2 with 4 X on cation sites and 2 anion vacancies, in a cell of 32 formula units, stress-free: the element X changes", "Fluorite oxides with 4 In on cation sites and 2 anion vacancies, in a cell of 32 formula units, stress-free: the host changes", "ZrO2 with 2n In on cation sites and n anion vacancies, in a cell of 32 formula units, stress-free: the number n changes"], "method": "Plane-wave PAW DFT in our DFT code, with static nuclei, in a neutral periodic cell of 32 formula units, Zr28In4O62. Structures were searched with the learned potential PET-MAD, which also proposed the steps, and relaxed on r²SCAN+rVV10's forces at the k-point (¼, ¼, ¼). Values in r²SCAN, PBEsol and LDA are each relaxed again in that functional, on its own lattice, and HSE06's are single points on the r²SCAN+rVV10 structures. Energies, gaps and charges are taken on four k-points that include Γ, after a search for lower electronic states, which also tries spin in the main method, and in the others if the gap is narrow. A gap is between the last filled and the first empty level there, a defect's included. The smooth cutoff is centred at 570 eV, or 510 eV in HSE06. The cell's edges are free and its angles held. The polar phase's long axis is a, its polar and spacer layers alternate along b, and its polar axis is c. Space groups are those of the pure oxides. The starting state was tested for a plateau by relaxing its atoms further, towards 0.001 eV/Å, and then its cell if they moved, and any fall of over 0.5 meV per formula unit was kept. The reversed states and any minimum on a route weren't tested so. The cations are in one fixed quasi-random arrangement. Coordinations are Hoppe's effective ones, with their weighted bond lengths. The dopants' and vacancies' sites aren't searched again in the reversed state, so it can differ in energy. Uniform reversal is a climbing elastic band on which the rows of anions along c are held in step, as is the ions' net shift along a and b. The atoms are otherwise free. A barrier is its top over the starting state. That top wasn't tested for a second unstable direction, so a lower way may lie beside it. The polarisation is half the charge that a reversal moves along c, by Berry phases. Those phases, and the images' and the reversed state's energies, are at (¼, ¼, ¼). The steepest slope is the field along c at which the band's own path would run downhill throughout. Nothing is relaxed in a field, so it only estimates the intrinsic coercive field. Real films switch by nuclei and moving walls, at lower fields. The free path holds no atoms, and its barrier depends on the cell's size. It was searched with PET-MAD, on which its way between the saddles rests. The other methods have only the saddle that is highest in the main one.", "known_errors": ["The checks against measurements give mean differences, for r²SCAN+rVV10 unless another method is named. Our marks were set beforehand. A value's is in brackets, and changes between compositions or stresses have to be within 50% of their size, with 80% going the right way.", "The polarisation by the tetragonal route, against spontaneous ones inferred from Y-doped HfO2 films: 12% off on 3 values (mark 20%). This met our marks.", "That polarisation, against √3 times the remanent one of (111) HfO2 films with Ce, Y or Zr: 2.1 times as large on 5 values (mark 20%); the changes are 46% off; 2 of 2 go the right way. This missed our marks. A remanent value counts only the part of a film that is polar and switches.", "The steepest slope of a uniform reversal's energy against its polarisation, on the route where it's least, against the coercive fields along c of (111) HfO2 films with Ce, Y or Zr: 7.7 times as large on 5 values (mark 50%). This missed our marks. Films switch by nuclei and moving walls.", "Barriers have no measured values. Other dopants weren't checked, nor the effects of vacancies or strain.", "VASP's r²SCAN+rVV10 differs by 4% on 22 barriers (of 74 meV per formula unit on average).", "In undoped crystals, on 24 barriers (of 106 meV per formula unit on average), the differences from the RPA are 5% for r²SCAN+rVV10, 7% for r²SCAN, 5% for PBEsol, 9% for LDA and 12% for HSE06.", "The free path is searched twice, the second time harder, and the lower sound one is kept. ", "Our DFT code warns that the Berry phases' mesh is coarse, but 2×2×4 k-points changed 15 polarisations by 0.3% at most.", "Another quasi-random arrangement of the dopants changed 48 uniform barriers by 11% on average, and 37 meV per formula unit at most."], "doubts": ["Some of these results are doubtful; see the notes after them."], "starting_state": {"r²SCAN+rVV10": {"a_b_c_A": [5.265, 5.081, 5.107], "volume_per_cation_site_A3": 34.15, "by_element": {"In": {"coordination": 5.9, "bond_A": 2.17, "bader_charge_e": 2.0}, "Zr": {"coordination": 6.6, "bond_A": 2.141, "bader_charge_e": 2.68}, "O": {"coordination": 3.4, "bond_A": 2.143, "bader_charge_e": -1.34}}, "mean_anion_shifts_from_fluorite_A": {"tetragonal_along_a": 0.316, "polar_along_c": 0.241, "antipolar_along_c": 0.244}}, "gap_eV": {"r²SCAN+rVV10": 3.86, "HSE06": 4.93}}, "uniform_reversal": {"by the tetragonal structure": {"motion": "The threefold oxygens go back through their fluorite sites, and the same layers end polar.", "barrier_meV_per_formula_unit": {"r²SCAN+rVV10": 28.8, "r²SCAN": 28.6, "PBEsol": 30.7, "HSE06": 29.4}, "polarisation_uC_per_cm2": {"r²SCAN+rVV10": 40.4, "r²SCAN": 38.7, "PBEsol": 41.5}, "steepest_slope_as_a_field_there_and_back_MV_per_cm": {"r²SCAN+rVV10": [9.4, 6.0], "r²SCAN": [9.8, 4.9], "PBEsol": [9.6, 5.7]}, "reversed_state's_energy_meV_per_formula_unit": {"r²SCAN+rVV10": 27.0, "r²SCAN": 26.3, "PBEsol": 28.1}, "r²SCAN+rVV10": {"tetragonal_minimum": "yes", "anions'_mean_travel_against_the_cations_A": 0.451, "effective_charge_of_an_anion_over_that_travel_e": -1.97, "images": {"charge_switched_uC_per_cm2": [0.0, 5.5, 12.1, 21.2, 25.9, 32.6, 41.3, 49.1, 56.7, 63.7, 70.4, 75.7, 80.9], "energy_meV_per_formula_unit": [0.0, 5.8, 18.5, 25.6, 23.2, 15.0, 9.2, 13.7, 21.6, 27.1, 29.1, 28.3, 27.0], "largest_force_left_eV_per_A": 0.03}}, "top": {"r²SCAN+rVV10": {"a_b_c_A": [5.239, 5.103, 5.111], "volume_per_cation_site_A3": 34.16, "by_element": {"In": {"coordination": 6.4, "bond_A": 2.192, "bader_charge_e": 2.03}, "Zr": {"coordination": 6.3, "bond_A": 2.134, "bader_charge_e": 2.68}, "O": {"coordination": 3.3, "bond_A": 2.142, "bader_charge_e": -1.34}}, "mean_anion_shifts_from_fluorite_A": {"tetragonal_along_a": 0.286, "polar_along_c": -0.148, "antipolar_along_c": -0.134}}, "gap_eV": {"r²SCAN+rVV10": 4.17, "HSE06": 5.26}}}, "with the layers changing roles": {"motion": "The spacer layers turn polar as the polar ones turn into spacers. Halfway is the Pbcn structure, or the tetragonal one where the antipolar shift vanishes.", "barrier_meV_per_formula_unit": {"r²SCAN+rVV10": 40.9, "r²SCAN": 40.0, "PBEsol": 41.3, "HSE06": 41.0}, "polarisation_uC_per_cm2": {"r²SCAN+rVV10": 43.4, "r²SCAN": 41.4, "PBEsol": 44.0, "LDA": 45.7}, "steepest_slope_as_a_field_there_and_back_MV_per_cm": {"r²SCAN+rVV10": [6.6, 6.8], "r²SCAN": [6.7, 6.7], "PBEsol": [7.0, 7.0], "LDA": [8.1, 6.1]}, "reversed_state's_energy_meV_per_formula_unit": {"r²SCAN+rVV10": 26.0, "r²SCAN": 25.3, "PBEsol": 26.4, "LDA": 28.9}, "antipolar_shift_near_halfway_A": {"r²SCAN+rVV10": 0.02, "r²SCAN": 0.02, "PBEsol": 0.01, "LDA": 0.01}, "r²SCAN+rVV10": {"anions'_mean_travel_against_the_cations_A": 0.488, "effective_charge_of_an_anion_over_that_travel_e": -1.96, "images": {"charge_switched_uC_per_cm2": [0.0, 2.7, 5.0, 7.9, 10.9, 13.9, 17.1, 20.3, 23.6, 27.0, 30.4, 34.0, 38.8, 44.8, 49.8, 54.3, 58.4, 62.5, 66.0, 70.4, 72.4, 75.1, 77.5, 80.0, 82.3, 84.6, 86.9], "energy_meV_per_formula_unit": [0.0, 1.1, 3.3, 7.0, 11.3, 15.3, 18.6, 20.9, 22.0, 22.5, 22.1, 20.9, 19.6, 19.3, 23.0, 27.3, 32.2, 36.2, 39.3, 41.0, 40.8, 39.2, 36.5, 33.0, 29.6, 27.0, 26.0], "largest_force_left_eV_per_A": 0.08}}, "top": {"r²SCAN+rVV10": {"a_b_c_A": [5.247, 5.108, 5.104], "volume_per_cation_site_A3": 34.2, "by_element": {"In": {"coordination": 5.9, "bond_A": 2.171, "bader_charge_e": 2.01}, "Zr": {"coordination": 6.2, "bond_A": 2.132, "bader_charge_e": 2.69}, "O": {"coordination": 3.2, "bond_A": 2.139, "bader_charge_e": -1.34}}, "mean_anion_shifts_from_fluorite_A": {"tetragonal_along_a": 0.29, "polar_along_c": -0.144, "antipolar_along_c": 0.126}}, "gap_eV": {"r²SCAN+rVV10": 4.09, "HSE06": 5.16}}}, "across the cation planes": {"motion": "The threefold oxygens go on through a plane of cations, by the Pbcm structure. That moves charge the opposite way to the other two routes.", "barrier_meV_per_formula_unit": {"r²SCAN+rVV10": 132.0, "r²SCAN": 140.5, "PBEsol": 131.0, "LDA": 132.0, "HSE06": 155.8}, "polarisation_uC_per_cm2": {"r²SCAN+rVV10": 68.8, "r²SCAN": 70.0, "PBEsol": 68.5, "LDA": 68.9}, "steepest_slope_as_a_field_there_and_back_MV_per_cm": {"r²SCAN+rVV10": [13.8, 13.6], "r²SCAN": [14.5, 14.3], "PBEsol": [14.0, 14.0], "LDA": [14.7, 15.1]}, "reversed_state's_energy_meV_per_formula_unit": {"r²SCAN+rVV10": 6.4, "r²SCAN": 6.9, "PBEsol": 6.0, "LDA": 5.7}, "r²SCAN+rVV10": {"anions'_mean_travel_against_the_cations_A": 0.751, "effective_charge_of_an_anion_over_that_travel_e": -2.02, "images": {"charge_switched_uC_per_cm2": [0.0, 8.7, 20.4, 35.3, 52.9, 72.3, 89.9, 105.6, 118.7, 129.1, 137.7], "energy_meV_per_formula_unit": [0.0, 8.7, 39.0, 81.3, 117.6, 132.1, 118.1, 82.0, 44.2, 16.9, 6.4], "largest_force_left_eV_per_A": 0.06}}, "top": {"r²SCAN+rVV10": {"a_b_c_A": [5.286, 5.025, 5.06], "volume_per_cation_site_A3": 33.61, "by_element": {"In": {"coordination": 5.4, "bond_A": 2.148, "bader_charge_e": 1.98}, "Zr": {"coordination": 6.1, "bond_A": 2.127, "bader_charge_e": 2.67}, "O": {"coordination": 3.1, "bond_A": 2.118, "bader_charge_e": -1.33}}, "mean_anion_shifts_from_fluorite_A": {"tetragonal_along_a": 0.34, "polar_along_c": 0.629, "antipolar_along_c": 0.626}}, "gap_eV": {"r²SCAN+rVV10": 3.71, "HSE06": 4.73}}}}, "easiest_uniform_route": {"r²SCAN+rVV10": "by the tetragonal structure", "r²SCAN": "by the tetragonal structure", "PBEsol": "by the tetragonal structure", "HSE06": "by the tetragonal structure"}, "lowest_free_path_found": {"search": "PET-MAD relaxed 14 paths, towards 3 reversed states. The one that was kept, by its r²SCAN+rVV10 top, began as the route by the tetragonal structure, taken as a moving front. It has 3 high summits in PET-MAD, of which r²SCAN+rVV10 refined 1.", "barrier_meV_per_formula_unit": {"r²SCAN+rVV10": 26.9, "r²SCAN": 26.5, "PBEsol": 28.4, "LDA": 29.3, "HSE06": 27.7}, "r²SCAN+rVV10": {"barrier_eV_per_cell": 0.86, "barrier_over_the_lowest_uniform_one": 0.93, "rows_of_oxygen_at_the_top": {"under a fifth of the way": 0, "on their way": 1, "over four fifths of the way": 7}}, "top": {"r²SCAN+rVV10": {"a_b_c_A": [5.246, 5.098, 5.111], "volume_per_cation_site_A3": 34.17, "by_element": {"In": {"coordination": 6.6, "bond_A": 2.198, "bader_charge_e": 2.03}, "Zr": {"coordination": 6.4, "bond_A": 2.135, "bader_charge_e": 2.68}, "O": {"coordination": 3.3, "bond_A": 2.143, "bader_charge_e": -1.34}}, "mean_anion_shifts_from_fluorite_A": {"tetragonal_along_a": 0.299, "polar_along_c": -0.192, "antipolar_along_c": -0.182}}, "gap_eV": {"r²SCAN+rVV10": 4.1, "HSE06": 5.19}}}, "changes": {"from": "ZrO2, stress-free", "the barrier to uniform reversal by the tetragonal structure, in meV per formula unit": {"r²SCAN+rVV10": -13.4, "r²SCAN": -12.2, "PBEsol": -10.8, "HSE06": -11.7, "methods_agree_on_the_sign": "yes among these, but there is no value in LDA"}, "the barrier to uniform reversal with the layers changing roles, in meV per formula unit": "Not compared, as the two cases' bands pass by different structures halfway.", "the barrier to uniform reversal across the cation planes, in meV per formula unit": {"r²SCAN+rVV10": 2.9, "r²SCAN": -1.9, "PBEsol": -3.8, "LDA": 1.3, "HSE06": -8.0, "methods_agree_on_the_sign": "no"}, "the barrier on the lowest free path found, in meV per formula unit": {"r²SCAN+rVV10": -15.3, "r²SCAN": -14.3, "PBEsol": -13.2, "LDA": -9.0, "HSE06": -13.2, "methods_agree_on_the_sign": "yes", "note": "The two paths differ in kind, as only one has its rows in step at its top."}, "the polarisation that reverses by the tetragonal structure, in μC/cm²": {"r²SCAN+rVV10": -13.3, "r²SCAN": -13.0, "PBEsol": -13.0, "methods_agree_on_the_sign": "yes among these, but there is no value in LDA"}, "the polarisation that reverses across the cation planes, in μC/cm²": {"r²SCAN+rVV10": 2.3, "r²SCAN": 2.2, "PBEsol": 2.3, "LDA": 2.8, "methods_agree_on_the_sign": "yes"}}, "r²SCAN+rVV10_structure_at_the_top_by_the_tetragonal_structure": {"cell_A": [[10.478, 0.0, 0.0], [0.0, 10.206, 0.0], [0.0, 0.0, 10.222]], "fractional_positions": {"In": "0.9880 0.0071 0.0308; 0.2660 0.5008 0.2717; 0.4840 0.5066 0.5300; 0.5082 0.7455 0.7818", "Zr": "0.9922 0.0150 0.5139; 0.0047 0.2532 0.2679; 0.0131 0.2462 0.7755; 0.9887 0.5114 0.0242; 0.9849 0.5016 0.5225; 0.0010 0.7497 0.2708; 0.0002 0.7419 0.7678; 0.2542 0.0070 0.2848; 0.2570 0.0186 0.7734; 0.2392 0.2432 0.0275; 0.2370 0.2607 0.5094; 0.2635 0.5079 0.7784; 0.2498 0.7358 0.0442; 0.2305 0.7300 0.5238; 0.4861 0.0051 0.0265; 0.5115 0.0047 0.5137; 0.5058 0.2499 0.2735; 0.5139 0.2413 0.7734; 0.4909 0.5046 0.0236; 0.5024 0.7485 0.2826; 0.7599 0.0084 0.2733; 0.7703 0.0054 0.7758; 0.7375 0.2419 0.0266; 0.7388 0.2516 0.5238; 0.7540 0.5083 0.2749; 0.7583 0.5071 0.7789; 0.7341 0.7446 0.0280; 0.7324 0.7407 0.5297", "O": "0.1429 0.1155 0.1509; 0.1053 0.1278 0.3904; 0.1500 0.1165 0.6349; 0.1180 0.1041 0.8919; 0.0746 0.3504 0.1053; 0.1517 0.3690 0.3691; 0.0709 0.3475 0.6099; 0.1732 0.3539 0.8647; 0.1373 0.6089 0.1542; 0.0940 0.6358 0.4088; 0.1298 0.6015 0.6488; 0.1114 0.6450 0.9039; 0.0927 0.8525 0.1211; 0.1519 0.8807 0.4089; 0.1558 0.8572 0.6851; 0.3896 0.1309 0.1513; 0.3585 0.1314 0.4034; 0.4022 0.0917 0.6583; 0.3640 0.1441 0.9004; 0.3351 0.3899 0.1110; 0.4074 0.3812 0.3769; 0.3252 0.3900 0.6259; 0.4303 0.4002 0.8577; 0.3933 0.6368 0.1506; 0.3518 0.6386 0.3982; 0.3755 0.6518 0.6541; 0.3553 0.6260 0.9119; 0.3365 0.8886 0.1408; 0.4023 0.8842 0.3972; 0.3773 0.8852 0.8781; 0.6371 0.1072 0.1425; 0.6115 0.1194 0.3902; 0.6559 0.1073 0.6423; 0.6091 0.1067 0.8949; 0.5803 0.3502 0.1146; 0.6672 0.3539 0.3610; 0.5741 0.3374 0.6095; 0.6759 0.3457 0.8612; 0.6369 0.6132 0.1489; 0.6038 0.6179 0.3976; 0.6405 0.6081 0.6485; 0.6130 0.6090 0.9012; 0.5765 0.8525 0.1195; 0.6575 0.8672 0.3785; 0.5790 0.8546 0.6207; 0.6723 0.8586 0.8716; 0.8817 0.1428 0.1516; 0.8607 0.1351 0.4023; 0.8998 0.1354 0.6480; 0.8619 0.1432 0.8954; 0.8277 0.4026 0.1092; 0.9102 0.3988 0.3640; 0.8248 0.4002 0.6151; 0.9294 0.4075 0.8579; 0.8887 0.6388 0.1475; 0.8489 0.6421 0.3952; 0.8861 0.6354 0.6458; 0.8590 0.6416 0.8977; 0.8299 0.8914 0.1216; 0.9150 0.9021 0.3621; 0.8551 0.8851 0.6188; 0.9364 0.8994 0.8611"}}, "notes_on_the_results": {"doubts": ["In LDA, the reversed state of the route by the tetragonal structure relaxed to a structure nearer to the tetragonal phase. It ended 0.16 Å rms from the pure tetragonal phase, with 0 atoms over 0.7 Å from its sites, and 10% of the way to the antipolar phase."]}, "run_times": ["tighter r²SCAN+rVV10 relaxations of the phases in our DFT code, 12 runs (94 atoms): 65 to 220 s each on 8 vCPUs (AMD EPYC, Intel Xeon).", "one route's r²SCAN+rVV10 relaxations and elastic bands in our DFT code, with starts and steps from PET-MAD, 3 runs (94 atoms): 723 to 4,326 s each on 8 vCPUs (AMD EPYC, Intel Xeon).", "a search for paths with PET-MAD, and its r²SCAN+rVV10 saddles in our DFT code, 2 runs (94 atoms): 933 to 1,639 s each on 16 vCPUs (AMD EPYC, Intel Xeon Platinum 8375C).", "r²SCAN+rVV10 single points in our DFT code, with a search for lower electronic states and Bader charges (94 atoms): 833 s on 16 vCPUs (Intel Xeon 6975P-C).", "the phases, bands and saddle relaxed again in r²SCAN, in our DFT code, with steps from PET-MAD (94 atoms): 2,872 s on 8 vCPUs (Intel Xeon).", "tighter r²SCAN relaxations of the phases in our DFT code (94 atoms): 217 s on 8 vCPUs (AMD EPYC).", "r²SCAN single points in our DFT code, with a search for lower electronic states (94 atoms): 395 s on 16 vCPUs (Intel Xeon 6975P-C).", "the phases, bands and saddle relaxed again in PBEsol, in our DFT code, with steps from PET-MAD (94 atoms): 1,448 s on 8 vCPUs (Intel Xeon).", "tighter PBEsol relaxations of the phases in our DFT code (94 atoms): 135 s on 8 vCPUs (AMD EPYC).", "PBEsol single points in our DFT code, with a search for lower electronic states (94 atoms): 69 s on 16 vCPUs (AMD EPYC).", "the phases, bands and saddle relaxed again in LDA, in our DFT code, with steps from PET-MAD (94 atoms): 3,919 s on 8 vCPUs (Intel Xeon).", "tighter LDA relaxations of the phases in our DFT code (94 atoms): 146 s on 8 vCPUs (AMD EPYC).", "LDA single points in our DFT code, with a search for lower electronic states (94 atoms): 112 s on 16 vCPUs (Intel Xeon Platinum 8488C).", "HSE06 single points in our DFT code, with a search for lower electronic states, 2 runs (94 atoms): 12 to 53 s each on one H100.", "r²SCAN+rVV10 single points in our DFT code, with a search for lower electronic states and Berry phases (94 atoms): 1,568 s on 16 vCPUs (AMD EPYC).", "r²SCAN single points in our DFT code, with a search for lower electronic states and Berry phases (94 atoms): 1,615 s on 16 vCPUs (AMD EPYC 9755).", "PBEsol single points in our DFT code, with a search for lower electronic states and Berry phases (94 atoms): 287 s on 16 vCPUs (AMD EPYC 9R45).", "LDA single points in our DFT code, with a search for lower electronic states and Berry phases (94 atoms): 335 s on 16 vCPUs (AMD EPYC 9755).", "r²SCAN+rVV10 single points in our DFT code, with a search for lower electronic states, 2 runs (94 atoms): 120 to 432 s each on 16 vCPUs (Intel Xeon)."]}